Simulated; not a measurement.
{"formula": "Na2ZnGeO4", "space_group": "Pc", "property": "Pockels effect", "method": {"name": "r²SCAN perturbation theory for χ⁽²⁾, the Raman tensors, the Born charges and the vibrations at Γ, in a clamped cell at 0 K and at low optical frequency", "program": "The DFT code, with our own scripts for combining those by Veithen, Gonze and Ghosez's formula", "known_error": "In our tests on ten bulk crystals with gaps over 1.5 eV in r²SCAN, a main entry was typically 16% from the measured one and 0.6 to 1.3 times it, but three or four times off against films of AlN and GaN, and other entries were rougher."}, "notes": ["r is in Voigt's notation, with x along a, y along b and z normal to both. Symmetry gives the entries that aren't listed, and all change sign in the inverted crystal.", "Each largest value is over all polarisations of the light and directions of the field. The field's sense, which isn't given, is the one that makes r positive, and its parts' signs follow that.", "A field E changes the refractive index n by −n³rE/2.", "The electrons' and the ions' parts are given for the six largest entries only.", "r²SCAN can make the gap of an oxide of Zn far too narrow and the electrons' response too large, as in our tests it made ZnO's d₃₃ three times what Zu et al. (arXiv:2304.14532) measured.", "The remaining notes are on the crystal's structure and ground state.", "The gap in r²SCAN is typically 20 to 30% too narrow, by our tests."], "structure": {"cell": {"a": 5.314, "b": 5.573, "c": 8.9, "beta": 126.57}, "sites": [["Na", "2a", 0, 0.1793, 0], ["Na", "2a", 0.2526, 0.3197, 0.7552], ["Zn", "2a", 0.5157, 0.1864, 0.5054], ["Ge", "2a", 0.7675, 0.3157, 0.2527], ["O", "2a", 0.1222, 0.2939, 0.2784], ["O", "2a", 0.4788, 0.1544, 0.0501], ["O", "2a", 0.658, 0.3795, 0.7268], ["O", "2a", 0.8331, 0.206, 0.4584]], "relaxed_in": "r²SCAN", "starting_structure": "a measured one from the Crystallography Open Database"}, "values": {"largest_r_pm_per_V": 0.87, "largest_n3r_pm_per_V": 4.26, "largest_n3r_over_the_permittivity_along_the_field_pm_per_V": 0.65, "of_the_largest_r": {"light_polarised": "at θ = 87° from z and φ = 0° from x", "field": "at θ = 83° from z and φ = 0° from x", "electrons_part_pm_per_V": 0.3, "ions_part_pm_per_V": 0.57, "clamped_permittivity_along_the_field": 6.59, "vibrations_that_give_most": [{"frequency_cm-1": 404, "part_pm_per_V": 0.42, "kinetic_energy": "95% on O"}, {"frequency_cm-1": 212, "part_pm_per_V": 0.29, "kinetic_energy": "45% on Na, 21% on Ge, 18% on Zn and 16% on O"}, {"frequency_cm-1": 711, "part_pm_per_V": 0.22, "kinetic_energy": "85% on O and 15% on Ge"}]}, "of_the_largest_n3r_over_the_permittivity": {"light_polarised": "along a", "field": "at θ = 74° from z and φ = 0° from x", "refractive_index": 1.698, "r_pm_per_V": 0.86, "electrons_part_pm_per_V": 0.28, "ions_part_pm_per_V": 0.58, "clamped_permittivity_along_the_field": 6.51, "vibrations_that_give_most": [{"frequency_cm-1": 404, "part_pm_per_V": 0.41, "kinetic_energy": "95% on O"}, {"frequency_cm-1": 212, "part_pm_per_V": 0.28, "kinetic_energy": "45% on Na, 21% on Ge, 18% on Zn and 16% on O"}]}, "r_pm_per_V": {"r11": 0.85, "r31": -0.48, "r53": -0.33, "r62": -0.18, "r13": 0.14, "r42": -0.13, "r51": 0.11, "r23": -0.09, "r33": -0.03, "r21": 0.01}, "electrons_parts_pm_per_V": {"r11": 0.33, "r31": -0.08, "r53": -0.08, "r62": 0.06, "r13": -0.12, "r42": 0.15}, "ions_parts_pm_per_V": {"r11": 0.53, "r31": -0.41, "r53": -0.25, "r62": -0.24, "r13": 0.26, "r42": -0.28}, "refractive_indices_for_light_polarised": {"at θ = 1° from z and φ = 0° from x": 1.683, "along a": 1.698, "along b": 1.707}}, "ground_state": {"method": "r²SCAN", "program": "dft", "energy_above_hull_meV_per_atom": 0, "magnetic_order": "none"}, "notes_on_the_results": {"notes": ["The electrons' response keeps r²SCAN's own gap, which is about 3.4 eV on its k-mesh, though a mesh can miss the band edges. The cell is clamped, as above its acoustic resonances, so the part that a piezoelectric strain adds is left out.", "The product n³r is largest for about the same light and field as r."]}, "run_times": {"this_property": ["r²SCAN DFPT Raman tensors and χ⁽²⁾ with their ground state (16 atoms, 18 k-points, 90-point k-mesh for the density and further k-points of its own for the field's response): 94 s on 16 vCPUs (AMD EPYC).", "r²SCAN DFPT Γ-point phonons, permittivity and Born charges with their ground state (16 atoms, 48 k-points, further k-points of its own for the field's response): 1.8 min on 4 vCPUs (AMD EPYC 9R45).", "Together these used 32 vCPU-minutes."]}}